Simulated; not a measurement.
{"material": "amorphous SiO₂/largely crystalline HfO₂ with an oxide layer of 50% Mg and 50% Sr", "family": "dipole layers between amorphous silica and largely crystalline hafnia", "design": {"dopant": "Mg", "codopant": "Sr", "share": 50}, "added_cations_1e14_per_cm2": {"Mg": 3.63, "Sr": 3.63}, "method": "Learned potentials made this structure. NEP89 quenched the two films, and PET-MAD relaxed them, and then, with every mass set to 25 u, melted the middle of the stack at 5000 K, held it at 3200 K for 4.5 ps, cooled it to 1400 K in 9 ps and then to 100 K, and relaxed it. r²SCAN at 500 eV (PAW, Γ point, dipole correction) then relaxed it for up to 12 steps, towards 0.12 eV/Å. Atoms tagged 0 stayed where the potentials put them, and those tagged 2 moved as one body. The undoped stacks' and crystalline oxides' values were calculated beforehand in the DFT code, with the same PAW files. A threshold shift is the vacuum step of a blank, which is the same stack with a layer of HfO₂, less this stack's.", "check_against_measurements": "This method missed its check: for six elements, differences between mean shifts were 0.32 V off, where 0.25 was allowed and predicting no change gives 0.44. That supports a large change's direction, and not its size. The other quantities are unchecked. Measured with Sr alone, in other stacks: the most negative of five caps of unknown dose (Kirsch et al., Applied Physics Letters, 2008), whose shifts were 0.25 to 0.6 V in size (Sivasubramani et al., VLSI Symposium 2007).", "limits": "There is no silicon channel, gate metal or fixed charge, and the layer was put at the interface by hand. The potentials have no explicit long-range electrostatics. PET-MAD's energies favour large dipoles more than r²SCAN's do, so it probably exaggerates differences between layers. The slab's free faces can set its gap. The melt's height is fixed by an assumed volume for each oxide, which the added thickness mostly repeats.", "note": "This is one small glass. Its step scatters from glass to glass by 0.6 to 1.2 V, depending on the layer, so only the mean of many is a prediction. A state's shares are as the DFT code divides it among the atoms, and another division would give other shares.", "zero_of_the_shifts": "The blank only adds HfO₂ to HfO₂, which should shift nothing, yet its vacuum step lies 0.26 ± 0.05 V from that of the stack with no layer, for an unknown cause. So the zero of these shifts is unsure by about that much, and those from the blank were mostly more negative than the measured ones.", "threshold_shift_of_all_cells_V": {"mean": -0.717, "standard_error": 0.08, "cells": 128, "mean_from_the_stack_with_no_layer": -0.452}, "r2SCAN": {"vacuum_step_hafnia_less_silica_eV": 0.458, "slab_gap_eV": 3.448, "highest_filled_state_shares": {"O": 0.95, "Si": 0.0, "Hf": 0.04, "Sr": 0.0, "Mg": 0.0}, "lowest_empty_state_shares": {"O": 0.7, "Si": 0.24, "Hf": 0.0, "Sr": 0.05, "Mg": 0.0}, "threshold_shift_V": -2.283, "largest_force_left_eV_per_angstrom": 0.599, "dopants": {"Mg": {"effective_coordination_number": 4.6, "oxygen_bond_angstrom": 2.055, "share_of_its_oxygens_on_Si": 0.44, "share_of_its_oxygens_on_Hf": 0.5}, "Sr": {"effective_coordination_number": 5.3, "oxygen_bond_angstrom": 2.552, "share_of_its_oxygens_on_Si": 0.61, "share_of_its_oxygens_on_Hf": 0.43}}, "Si_O_Si_bridges": 42, "oxygens_on_one_Si": 12, "O_O_bonds": 0}, "structure_from_the_learned_potentials": {"cell_angstrom": [10.5, 10.5, 29.0], "elements": "O Si O O O O O O Si Si O O O Si O O O Si O O Si O O O Si Si O Si Si Si Si O O O O O O Si Si O Si O Si O O O O O Si Si O O O Si O O O Si O O Si O Si O O Si Si O O O O O Hf O O O Hf O O O O O O O O O Hf O Hf O O O O O O O Hf O O O O O Hf O Hf O O O Hf O Hf Hf Hf O O O Hf O Hf Hf O O O Hf Hf O Hf O Hf O O Hf O O O Hf O Hf Hf Hf O Hf O O Sr Sr O Mg O O Mg Sr O Mg Mg O Sr O O O", "tags": "1100001100011111010100011011000110001000100101011100010010010101011010002121112222112222121221221112211112122222121211112112212221221111121221111111111111111111", "positions_angstrom": [[1.132, 2.709, 12.727], [0.735, 1.151, 9.546], [7.84, 9.416, 5.904], [8.157, 5.403, 7.693], [1.144, 0.239, 6.15], [3.814, 4.537, 5.891], [7.459, 9.105, 10.387], [6.617, 0.968, 10.051], [5.002, 1.686, 6.426], [2.759, 5.348, 6.854], [5.724, 2.92, 5.68], [5.644, 9.667, 14.3], [4.825, 9.572, 10.317], [6.513, 10.406, 15.547], [9.131, 3.513, 12.166], [8.716, 6.21, 12.168], [7.448, 3.324, 9.201], [1.852, 4.138, 12.477], [1.737, 1.59, 8.272], [2.539, 8.36, 11.219], [8.158, 5.497, 6.065], [0.932, 2.723, 5.952], [3.029, 6.828, 6.272], [9.44, 5.023, 9.962], [1.791, 9.756, 11.967], [9.995, 9.21, 8.956], [10.084, 8.364, 10.321], [10.213, 2.282, 12.028], [6.322, 9.556, 6.47], [4.019, 7.942, 6.888], [8.679, 4.283, 8.743], [5.034, 5.605, 10.297], [0.669, 5.161, 11.902], [1.177, 5.092, 6.752], [6.14, 9.698, 8.088], [0.122, 8.522, 5.908], [0.106, 2.357, 10.419], [4.744, 5.787, 8.75], [5.435, 4.437, 6.135], [9.903, 0.354, 9.006], [9.506, 5.0, 11.635], [5.652, 0.36, 5.809], [0.051, 3.935, 6.53], [5.2, 4.391, 12.661], [9.838, 3.474, 7.925], [5.09, 3.019, 10.338], [8.956, 8.503, 7.944], [1.44, 0.21, 10.676], [4.038, 9.006, 11.599], [6.155, 2.344, 9.337], [4.578, 7.365, 8.324], [5.369, 8.294, 6.056], [9.338, 4.465, 5.576], [6.082, 8.21, 13.644], [8.583, 6.984, 5.665], [2.973, 9.179, 6.797], [3.329, 10.226, 12.437], [1.333, 9.26, 6.754], [5.412, 1.902, 7.971], [2.955, 4.25, 11.266], [9.041, 8.372, 6.322], [4.926, 7.985, 12.45], [1.845, 1.586, 6.653], [5.849, 6.898, 14.559], [5.596, 4.886, 7.697], [4.596, 4.285, 11.214], [6.304, 9.867, 9.68], [3.397, 1.702, 6.243], [0.831, 9.427, 13.175], [3.217, 5.222, 8.436], [0.969, 8.95, 8.311], [6.674, 5.241, 5.436], [6.586, 7.898, 23.138], [3.311, 0.732, 17.799], [0.043, 6.159, 23.511], [8.9, 9.738, 19.935], [10.008, 5.984, 18.055], [8.366, 2.674, 19.854], [2.485, 9.656, 23.558], [5.29, 9.647, 23.507], [2.803, 4.4, 21.734], [0.084, 4.411, 21.548], [0.517, 10.174, 16.098], [8.627, 0.946, 17.861], [2.485, 6.15, 23.552], [8.059, 0.901, 21.747], [6.585, 0.898, 23.134], [7.731, 9.652, 23.564], [2.164, 4.539, 19.565], [0.09, 0.902, 21.551], [0.344, 4.118, 18.815], [0.035, 2.663, 23.502], [2.809, 0.9, 21.743], [3.526, 8.22, 17.833], [5.34, 7.892, 21.549], [8.062, 7.905, 21.753], [4.889, 9.85, 18.216], [5.274, 4.164, 15.821], [6.206, 9.392, 16.774], [5.332, 4.397, 21.541], [2.479, 2.654, 23.553], [7.994, 0.136, 14.956], [7.498, 0.772, 19.473], [5.761, 1.195, 18.513], [4.778, 2.55, 17.033], [0.092, 7.916, 21.558], [5.749, 3.821, 18.446], [8.056, 4.406, 21.741], [3.923, 6.149, 22.025], [7.726, 2.652, 23.553], [9.174, 6.155, 22.037], [1.335, 4.404, 23.131], [2.447, 7.96, 19.506], [5.338, 0.894, 21.546], [0.703, 1.427, 18.408], [5.288, 6.143, 23.503], [7.879, 7.915, 19.481], [7.512, 8.556, 13.044], [1.934, 4.381, 15.974], [4.659, 5.293, 14.415], [5.284, 2.65, 23.5], [0.553, 5.906, 16.345], [1.166, 6.496, 19.07], [1.341, 7.905, 23.141], [1.336, 0.904, 23.136], [3.52, 6.117, 19.945], [3.925, 9.651, 22.03], [7.731, 6.148, 23.562], [9.169, 2.656, 22.028], [6.583, 6.432, 19.088], [0.041, 9.663, 23.522], [3.92, 2.651, 22.023], [5.74, 1.318, 15.814], [2.919, 4.439, 17.755], [3.653, 9.719, 19.978], [9.716, 2.716, 17.859], [0.339, 2.992, 16.218], [6.581, 4.399, 23.13], [2.212, 0.781, 19.517], [9.178, 9.655, 22.042], [2.81, 7.903, 21.746], [7.266, 4.54, 19.414], [2.949, 2.667, 19.961], [8.925, 6.113, 19.96], [1.8, 8.076, 15.76], [1.299, 6.685, 10.01], [6.436, 9.384, 19.446], [10.083, 9.926, 17.988], [9.578, 0.999, 12.695], [9.171, 7.872, 17.94], [8.513, 7.974, 11.513], [4.791, 6.054, 17.601], [8.514, 4.49, 17.796], [1.63, 1.29, 16.527], [9.942, 10.407, 14.426], [3.247, 6.092, 15.599], [7.228, 0.523, 12.614], [3.006, 2.604, 15.965], [1.199, 9.462, 19.134], [2.545, 4.557, 13.852]]}, "structure_after_r2SCAN": {"cell_angstrom": [10.5, 10.5, 29.0], "elements": "O Si O O O O O O Si Si O O O Si O O O Si O O Si O O O Si Si O Si Si Si Si O O O O O O Si Si O Si O Si O O O O O Si Si O O O Si O O O Si O O Si O Si O O Si Si O O O O O Hf O O O Hf O O O O O O O O O Hf O Hf O O O O O O O Hf O O O O O Hf O Hf O O O Hf O Hf Hf Hf O O O Hf O Hf Hf O O O Hf Hf O Hf O Hf O O Hf O O O Hf O Hf Hf Hf O Hf O O Sr Sr O Mg O O Mg Sr O Mg Mg O Sr O O O", "tags": "1100001100011111010100011011000110001000100101011100010010010101011010002121112222112222121221221112211112122222121211112112212221221111121221111111111111111111", "positions_angstrom": [[1.306, 3.071, 12.716], [0.746, 1.169, 9.547], [7.84, 9.416, 5.904], [8.157, 5.403, 7.693], [1.144, 0.239, 6.15], [3.814, 4.537, 5.891], [7.805, 9.234, 10.114], [6.568, 1.009, 10.084], [5.002, 1.686, 6.426], [2.759, 5.348, 6.854], [5.724, 2.92, 5.68], [5.967, 10.026, 14.418], [5.114, 9.37, 10.379], [6.911, 10.784, 15.611], [9.25, 3.671, 12.144], [8.59, 6.335, 12.094], [7.448, 3.324, 9.201], [1.898, 4.577, 12.555], [1.737, 1.59, 8.272], [2.739, 8.5, 11.378], [8.158, 5.497, 6.065], [0.932, 2.723, 5.952], [3.029, 6.828, 6.272], [9.411, 5.075, 9.933], [2.034, 9.978, 11.992], [9.995, 9.21, 8.956], [10.232, 8.37, 10.319], [10.438, 2.535, 12.02], [6.322, 9.556, 6.47], [4.019, 7.942, 6.888], [8.679, 4.283, 8.743], [5.118, 5.702, 10.279], [0.652, 5.446, 11.838], [1.177, 5.092, 6.752], [6.14, 9.698, 8.088], [0.122, 8.522, 5.908], [0.231, 2.443, 10.395], [4.744, 5.787, 8.75], [5.435, 4.437, 6.135], [9.903, 0.354, 9.006], [9.504, 5.186, 11.59], [5.652, 0.36, 5.809], [0.051, 3.935, 6.53], [5.359, 4.553, 12.643], [9.838, 3.474, 7.925], [5.063, 3.131, 10.337], [8.956, 8.503, 7.944], [1.539, 0.254, 10.639], [4.254, 9.118, 11.702], [6.117, 2.385, 9.354], [4.578, 7.365, 8.324], [5.369, 8.294, 6.056], [9.338, 4.465, 5.576], [6.42, 8.619, 13.686], [8.583, 6.984, 5.665], [2.973, 9.179, 6.797], [3.602, 10.498, 12.314], [1.333, 9.26, 6.754], [5.412, 1.902, 7.971], [3.022, 4.587, 11.328], [9.041, 8.372, 6.322], [5.07, 8.216, 12.754], [1.845, 1.586, 6.653], [6.568, 7.282, 14.57], [5.596, 4.886, 7.697], [4.651, 4.431, 11.246], [6.475, 9.894, 9.657], [3.397, 1.702, 6.243], [1.193, 9.772, 13.307], [3.217, 5.222, 8.436], [0.969, 8.95, 8.311], [6.674, 5.241, 5.436], [7.491, 9.042, 22.942], [3.95, 1.864, 17.725], [0.947, 7.304, 23.315], [9.692, 10.873, 19.755], [10.786, 7.106, 17.911], [9.21, 3.808, 19.686], [3.389, 10.8, 23.362], [6.194, 10.791, 23.312], [3.707, 5.544, 21.538], [0.988, 5.555, 21.352], [1.167, 11.082, 16.008], [9.28, 2.056, 17.686], [3.389, 7.294, 23.356], [8.963, 2.045, 21.551], [7.489, 2.043, 22.938], [8.635, 10.796, 23.368], [3.056, 5.668, 19.373], [0.994, 2.047, 21.355], [1.328, 5.21, 18.347], [0.939, 3.807, 23.306], [3.713, 2.045, 21.547], [4.19, 9.327, 17.622], [6.244, 9.037, 21.354], [8.966, 9.05, 21.558], [5.608, 10.977, 18.025], [6.186, 4.651, 15.673], [6.856, 9.726, 16.841], [6.237, 5.541, 21.346], [3.383, 3.799, 23.357], [8.323, 0.612, 14.912], [8.23, 1.908, 19.358], [6.442, 2.36, 18.501], [5.318, 3.594, 17.174], [0.996, 9.061, 21.362], [6.536, 4.95, 18.326], [8.96, 5.551, 21.545], [4.827, 7.294, 21.829], [8.63, 3.796, 23.357], [10.078, 7.3, 21.842], [2.24, 5.548, 22.935], [3.224, 9.07, 19.356], [6.242, 2.038, 21.351], [1.366, 2.481, 18.3], [6.192, 7.287, 23.307], [8.631, 9.058, 19.307], [7.663, 9.072, 12.802], [2.471, 5.284, 15.993], [5.329, 5.695, 14.354], [6.188, 3.795, 23.304], [1.298, 7.028, 16.191], [1.98, 7.574, 18.921], [2.245, 9.05, 22.945], [2.24, 2.048, 22.94], [4.372, 7.257, 19.74], [4.829, 10.795, 21.834], [8.635, 7.292, 23.366], [10.073, 3.8, 21.832], [7.363, 7.537, 18.991], [0.945, 10.808, 23.326], [4.824, 3.795, 21.828], [5.989, 1.532, 16.143], [3.922, 5.364, 17.618], [4.453, 10.836, 19.786], [10.403, 3.784, 17.724], [0.911, 3.886, 16.008], [7.485, 5.544, 22.934], [2.893, 1.886, 19.44], [10.082, 10.8, 21.846], [3.714, 9.047, 21.55], [8.028, 5.668, 19.307], [3.754, 3.779, 19.797], [9.759, 7.267, 19.787], [2.568, 9.002, 15.52], [1.549, 6.862, 10.045], [7.224, 10.569, 19.252], [10.83, 10.996, 17.932], [9.884, 1.223, 12.687], [9.921, 8.986, 17.776], [8.64, 8.135, 11.456], [5.692, 7.272, 17.321], [9.308, 5.618, 17.691], [2.27, 2.239, 16.377], [10.352, 10.955, 14.526], [3.986, 6.7, 15.354], [7.519, 1.017, 12.662], [3.649, 3.611, 15.83], [1.957, 10.568, 19.08], [2.502, 5.237, 13.843]]}, "run_times": ["melt and quench of 2 cells with the learned potential PET-MAD, 64 runs (160 atoms): 1,977 to 6,755 s each on 4 vCPUs (AMD EPYC, Intel Xeon).", "r²SCAN relaxation, 128 runs (160 atoms): 87 to 1,146 s each on 16 vCPUs (AMD EPYC, Intel Xeon).", "HSE06 single point, 4 runs (160 atoms): 406 to 487 s each on 16 vCPUs (AMD EPYC)."]}